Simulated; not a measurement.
{"formula": "SbSiTe3", "space_group": "R-3", "property": "point defect", "of": {"defect": "interstitial H"}, "method": {"name": "HSE06 supercell at one k-point, with the atoms held where r²SCAN+rVV10 left them after a search in PBEsol, and corrected for its size", "program": "VASP 6.6.1, with our DFT code for the band gap and the permittivities, our DFT code for the step to the valence-band top, and pydefect 0.10.1 for the correction", "known_error": "Hydrogen's levels were 0.09 eV from measured ones on average in eight semiconductors. Any check of this hybrid's levels against measurement, here or in the notes, used r²SCAN's step from the supercell's highest filled level to the valence-band top. None was repeated with the hybrid's own step, which is used here. That step is calculated in our DFT code, and is taken to be the same in VASP."}, "notes": ["Charges from +1 to −1 were calculated, in a supercell of 50 atoms whose images lie 11.0 Å apart. There, at one mean-value k-point, away from Γ, VASP relaxed 13 defect structures with PBEsol, and then, with r²SCAN+rVV10, the best at each charge that the defect held. A relaxation stops, often at its first step in the second functional, once it is predicted to gain under 4 meV more in the first or 8 meV in the second, and that gain is counted. One that runs out of steps may have up to 50 meV left. The size correction (after Kumagai and Oba) uses a static permittivity of 11 to 45 by axis.", "Only its likeliest places were calculated, so a lower one may have been missed. Only the nearest neighbours are listed, so longer bonds may be left out.", "The remaining notes are on the crystal's structure and ground state.", "Without spin–orbit coupling, a narrow gap in r²SCAN+rVV10 of a compound of Sb, Te, Hg or Tl can be too wide as well as too narrow.", "With spin–orbit coupling a gap in r²SCAN+rVV10 is usually too narrow, so it needn't be nearer the real one than the gap without."], "values": {"host_band_gap_eV": 0.92, "stable_charges": [1, -1], "transition_levels": [{"charges": "+1/-1", "above_valence_band_eV": 0.13, "below_conduction_band_eV": 0.8}]}, "structure": {"cell": {"a": 7.204, "c": 21.642}, "sites": [["Sb", "6c", 0, 0, 0.1666], ["Si", "6c", 0, 0, 0.4468], ["Te", "18f", -0.0001, 0.3321, 0.5904]], "relaxed_in": "r²SCAN+rVV10", "starting_structure": "a calculated one from the Open Quantum Materials Database"}, "ground_state": {"method": "r²SCAN+rVV10", "program": "our DFT code", "energy_above_hull_meV_per_atom": 0, "magnetic_order": "none"}, "notes_on_the_results": {"notes": ["VASP then ran HSE06 on three of the defect's structures and on the perfect cell, with the atoms held. Those are the states that were stable in r²SCAN or might become so, and the hybrid hasn't tested any other charge. The valence-band top is the perfect cell's highest level, moved by HSE06's own step from its k-point to the true top, and the gap of 0.9 eV is HSE06's by our DFT code. These values leave out spin–orbit coupling, which narrows the ground state's gap by 0.22 eV. The step from the perfect cell's highest filled level to the valence-band top is 0.36 eV, by two HSE06 runs in our DFT code on r²SCAN+rVV10's structures: the perfect supercell at its one k-point, and the crystal's own cell on a k-mesh. Having only one k-point shifts that level, usually downwards through the exact exchange, and counting the step from it cancels that error.", "As the Fermi level rises through the gap, the defect's charge goes from +1 to −1. (+1/−1) lies 0.13 eV above the valence-band top and 0.80 eV below the conduction-band bottom. It takes more than one electron at once (negative U), and there the charge 0 lies 0.11 eV higher by a hydrogen-like estimate.", "Counting from the valence-band top, the study from r²SCAN+rVV10's energies, in the same gap, has (+1/−1) at 0.10 eV.", "At a charge of +1, it has 2 Te at 1.81 to 2.11 Å. At a charge of −1, it has 1 Si at 1.48 Å."]}, "run_times": {"this_property": ["Our DFT code, r²SCAN single point, 2 runs (10 atoms): 11 s (32 k-points) and 14 s (5×5×5 k-mesh) on 4 vCPUs (Intel Xeon).", "Our DFT code, r²SCAN single point with band energies, 5 runs (10 atoms): from 12 s (4×4×4 k-mesh, bands at 4 k-points) to 41 s (81 k-points, bands at 90 k-points) on 4 vCPUs (Intel Xeon), summing to 1.7 min.", "Our DFT code, HSE06 single point with band energies (10 atoms, 4×4×4 k-mesh, bands at 2 k-points): 79 s on 16 vCPUs (AMD EPYC).", "Our DFT code, r²SCAN DFPT Γ-point phonons, permittivity and Born charges with their ground state (10 atoms, 5×5×5 k-mesh, further k-points of its own for the field's response): 8.8 min on 4 vCPUs (Intel Xeon 6975P-C).", "pydefect, finite-size charge corrections, 15 runs: 2 to 3 s each on 4 vCPUs (AMD EPYC), summing to 36 s.", "Our DFT code, HSE06 single point of the perfect supercell for the step to the valence-band top (50 atoms, 1 k-point): 25 s on 16 vCPUs (Intel Xeon).", "Our DFT code, HSE06 single point with band edges for the step to the valence-band top (10 atoms, 100 k-points): 38 s on 16 vCPUs (Intel Xeon).", "Its runs, timed or not, include those on the perfect crystal, and the semilocal search for the defect's structures."]}}